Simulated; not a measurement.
{"film": "amorphous In–Zn oxide (In:Zn = 1:1)", "defect": "an oxygen vacancy", "method": "Plane-wave PAW DFT in VASP 6.6.1, with the potentials In_d, Ga_d_GW, Zn, O and H, at 450 eV, in a periodic amorphous cell of about 72 metal atoms, made self-consistent at the one k-point (¼, ¼, ¼). Each run begins with a rough one in PBEsol, which in a charged cell gives a BRMIX warning, as it starts from neutral atoms. Every run is a single point at a structure that r²SCAN relaxed in our DFT code, in a cell that a learned potential had quenched. A defect's structure is a minimum from a search about one site. It needn't be the lowest there, nor its charge the stable one. The cell has one defect for about 100 O, and a uniform background cancels any charge. Its O are matched to the perfect film's by the least movement, which also names any vacant site, and a distance from the defect is from the nearest of that site and its H. The O K edge is the absorption of X-rays by one O's 1s electron, in the dipole approximation, as the mean of three polarisations. The cell is made self-consistent, without spin, with a whole 1s electron or half of one taken from that O and from the cell, in the meta-GGA r²SCAN or LAK. With that density held, the empty levels are found at four special k-points. A line's energy is its level, plus the cost in total energy of the whole hole in the same functional, plus one constant for each method, which puts crystalline ZnO's highest peak at 537.6 eV, the median of seven published spectra, which span 1.1 eV. Lines are Gaussians, 1 eV wide at half height, and there are no vibrations or excitations of a second electron. Everything is for 528 to 548 eV. The edge is where the cross-section first reaches 0.25 Mb, the mean energy is weighted by it, and a peak is a maximum that stands out by 3% of the highest. An initial-state shift is the depth of r²SCAN's 1s level with no hole, less the mean in the perfect cell. For that, the levels of the half of the atoms that lie furthest from the defect are aligned with the perfect cell's. The O is the hydroxyl's, or at a vacancy the one within 4 Å whose level the vacancy changes most, up or down. It's compared with the O at the same site of the perfect film. A film's spectrum would be the mean over all its O. The initial-state shifts aren't corrected for the charged defect's periodic images or background. In, Ga and Zn count as bonded to O within 2.65, 2.35 and 2.5 Å, and to H within 2.45, 2.2 and 2.25, and H to O within 1.3.", "film's_making": "The film is modelled by 7 cubic, periodic and stoichiometric cells of 162 atoms, with no surface and no hydrogen of their own. A learned potential cooled each from a melt, at 10 K/ps from 1,900 to 700 K, at no pressure. 5 more of this film's cells were dropped for beginning to crystallise. r²SCAN relaxed the cells to zero pressure, though a cube keeps a shear stress of about 1 GPa, and aged them: it put a vacancy (neutral, and +2) or a proton at each O, or a hydride beside each metal atom, relaxed, undid that and relaxed again, and kept any form that was over 0.04 eV lower with no O–O or metal–metal bond. A wider search can still find lower ones. A sputtered or ALD film isn't made so, and its structure may differ.", "known_errors": "At three sites in r²SCAN with a whole hole, a 3×3×3 mesh in place of the four k-points changed the cross-section by 1% on average, and moved the edge and peaks by at most 0.1 eV, though a faint peak can come or go. No larger cell was tried, and no second code has repeated a spectrum.", "lab_check": "Six measured peaks of crystalline β-Ga₂O₃, In₂O₃ and Mg(OH)₂ were compared with our nearest ones. On the scale that we had fixed beforehand, from the highest peaks of ZnO and MgO, r²SCAN's with a whole hole were 1.0 eV off on average, or 30% of the peaks' spacing, which misses our bar of 15%. That matched different peaks of MgO, so after seeing the spectra we set the scale here on ZnO alone. On it the miss is 0.5 eV (15%) with a whole hole in either functional, which is no fresh test. Half a hole does as well on the oxides, but gives no separate first peak in the hydroxide. The heights weren't checked, and we found no measured spectrum of a film like these or of a defect.", "series": "O K edges: oxygen vacancies in amorphous In–Zn oxide (In:Zn = 1:1)", "cell": {"name": "cell 6, site 116", "atoms_with_no_defect": "In36 Zn36 O90", "side_Å": 12.78, "film's_density_g/cm³": 6.32}, "charge": "+2", "metals_about_the_vacant_site_in_the_perfect_film": "In2Zn2", "atoms_within_4_Å_of_the_defect_or_described_below,_by_their_numbers_in_this_cell,_xyz_in_Å": "the vacant site: 0.00 0.00 0.00; O 77: -1.91 0.22 -1.47; In 14: -2.28 0.76 0.45; O 87: 0.98 2.21 0.91; In 20: 0.87 -2.31 1.02; Zn 64: -0.31 1.04 -2.45; Zn 48: 2.31 1.34 -0.31; Zn 44: 0.37 1.12 2.47; O 110: 0.57 -0.94 2.54; O 81: -0.88 -2.66 -0.18; O 151: 1.74 0.83 -2.15; Zn 47: -1.52 -1.80 -1.80; O 150: -1.58 1.07 2.29; O 116: 2.06 -2.10 -0.69; O 141: -0.21 -1.03 -2.97; O 124: 3.14 0.10 1.01; O 117: -0.23 2.94 -1.84; In 26: 1.86 -1.23 -2.76; O 91: -3.32 -0.99 0.95; In 10: -0.20 3.88 0.12; Zn 71: 3.78 -1.28 -0.25", "about_this_form": ["A wider search in r²SCAN has since found a lower form at this site and charge."], "O": "atom 77", "is": "the most changed O within 4 Å", "neighbours_(and_how_many_O_each_metal_has)": "Zn at 1.93 Å (4 O), In at 2.03 Å (4 O), Zn at 2.05 Å (5 O), Zn at 2.08 Å (4 O)", "from_the_defect_Å": 2.42, "in_the_perfect_film": "Zn at 1.86 Å (4 O), Zn at 2.00 Å (4 O), Zn at 2.02 Å (5 O), In at 2.09 Å (5 O)", "moved_from_there_Å": 0.26, "initial-state_shift_in_r²SCAN_eV": 0.65, "of_which_the_change_from_the_perfect_film_eV": 0.74, "absorption_in_the_perfect_film": {"cross-section_in_Mb_at_every_0.5_eV_from_528_eV": {"r²SCAN, whole hole": "0.00 0.00 0.00 0.00 0.01 0.04 0.12 0.24 0.32 0.37 0.43 0.47 0.59 0.69 0.86 1.10 1.05 0.85 0.68 0.58 0.55 0.53 0.57 0.75 0.90 0.85 0.72 0.61 0.58 0.53 0.42 0.35 0.33 0.32 0.31 0.31 0.32 0.33 0.34 0.35 0.35", "r²SCAN, half a hole": "0.00 0.00 0.00 0.01 0.04 0.10 0.20 0.29 0.35 0.40 0.42 0.48 0.52 0.61 0.90 1.12 1.08 0.95 0.81 0.71 0.63 0.58 0.69 0.92 1.03 1.01 0.89 0.83 0.79 0.64 0.51 0.45 0.44 0.42 0.40 0.38 0.38 0.39 0.40 0.40 0.40", "LAK, whole hole": "0.00 0.00 0.00 0.00 0.02 0.06 0.14 0.25 0.31 0.36 0.41 0.47 0.61 0.70 0.89 1.07 0.98 0.80 0.65 0.56 0.54 0.51 0.55 0.73 0.85 0.79 0.68 0.58 0.56 0.50 0.40 0.34 0.32 0.31 0.31 0.31 0.32 0.32 0.33 0.34 0.35"}, "peaks_in_eV_(and_Mb)": {"r²SCAN, whole hole": "535.6 (1.12), 540.0 (0.90)", "r²SCAN, half a hole": "535.6 (1.13), 540.1 (1.04)", "LAK, whole hole": "535.5 (1.08), 540.0 (0.85)"}, "edge_eV": {"r²SCAN, whole hole": 531.56, "r²SCAN, half a hole": 531.22, "LAK, whole hole": 531.48}, "mean_energy_eV": {"r²SCAN, whole hole": 538.84, "r²SCAN, half a hole": 539.08, "LAK, whole hole": 538.79}}, "absorption_with_the_defect": {"cross-section_in_Mb_at_every_0.5_eV_from_528_eV": {"r²SCAN, whole hole": "0.00 0.00 0.00 0.00 0.01 0.07 0.20 0.33 0.47 0.53 0.54 0.58 0.65 0.76 0.83 0.89 1.04 0.97 0.84 0.74 0.61 0.56 0.50 0.48 0.52 0.56 0.57 0.54 0.48 0.43 0.39 0.36 0.35 0.33 0.32 0.33 0.33 0.34 0.37 0.41 0.42", "r²SCAN, half a hole": "0.00 0.00 0.00 0.00 0.03 0.10 0.23 0.41 0.54 0.56 0.55 0.55 0.67 0.78 0.79 0.94 1.12 1.12 1.06 0.94 0.82 0.70 0.62 0.64 0.67 0.69 0.70 0.68 0.60 0.52 0.47 0.45 0.41 0.39 0.39 0.39 0.38 0.41 0.44 0.46 0.47", "LAK, whole hole": "0.00 0.00 0.00 0.00 0.02 0.12 0.25 0.35 0.48 0.51 0.52 0.56 0.64 0.77 0.82 0.89 1.01 0.92 0.82 0.70 0.59 0.53 0.47 0.45 0.49 0.53 0.55 0.52 0.46 0.41 0.37 0.35 0.34 0.32 0.32 0.33 0.33 0.34 0.37 0.40 0.40"}, "peaks_in_eV_(and_Mb)": {"r²SCAN, whole hole": "536.1 (1.05), 540.9 (0.57)", "r²SCAN, half a hole": "536.2 (1.14), 541.0 (0.70)", "LAK, whole hole": "536.0 (1.01), 541.0 (0.55)"}, "edge_eV": {"r²SCAN, whole hole": 531.18, "r²SCAN, half a hole": 531.05, "LAK, whole hole": 531.02}, "mean_energy_eV": {"r²SCAN, whole hole": 538.52, "r²SCAN, half a hole": 538.68, "LAK, whole hole": 538.45}}, "change_from_the_perfect_film_eV": {"edge": {"r²SCAN, whole hole": -0.38, "r²SCAN, half a hole": -0.17, "LAK, whole hole": -0.46}, "mean energy": {"r²SCAN, whole hole": -0.32, "r²SCAN, half a hole": -0.39, "LAK, whole hole": -0.34}}, "run_times": ["r²SCAN ground state, with core levels and field gradients, in VASP, 2 runs (161 to 162 atoms): 432 to 517 s each on 16 vCPUs (Intel Xeon).", "r²SCAN single point with a core hole, and its absorption at that density, in VASP, 2 runs (161 to 162 atoms): 1,220 to 2,235 s each on 16 vCPUs (AMD EPYC, Intel Xeon).", "r²SCAN single point with half a core hole, and its absorption at that density, in VASP, 2 runs (161 to 162 atoms): 1,470 to 1,857 s each on 16 vCPUs (AMD EPYC, Intel Xeon).", "LAK single point with a core hole, and its absorption at that density, in VASP, 2 runs (161 to 162 atoms): 1,847 to 2,796 s each on 16 vCPUs (AMD EPYC).", "LAK ground state, with core levels and field gradients, in VASP, 2 runs (161 to 162 atoms): 810 to 1,182 s each on 16 vCPUs (AMD EPYC, Intel Xeon)."]}